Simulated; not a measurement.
{"formula": "LuFeO3", "space_group": "Pnma", "property": "relaxed structure and ground state", "method": {"name": "PBE+D3", "program": "dft", "in_general": "The crystal is relaxed with density functional theory in a plane-wave PAW code, using PBE+D3, with spin. That is PBE, a GGA functional, with the D3(BJ) correction for dispersion forces. DFT starts from a learned potential's guess (PET-MAD or PET-OMat) where that lies near the starting structure, and from the starting structure too where the guess goes far. A few collinear magnetic orders are tried wherever a moment survives, and the relaxation keeps the starting symmetry unless such an order lowers it. All this is at 0 K, for perfectly ordered crystals, without zero-point energy, spin–orbit coupling or a Hubbard U."}, "structure": {"cell": {"a": 5.583, "b": 7.561, "c": 5.18}, "sites": [["Lu", "4c", 0.0755, 0.25, 0.4766], ["Fe", "4a", 0, 0, 0], ["O", "4c", 0.4538, 0.25, 0.6241], ["O", "8d", 0.1915, 0.5626, 0.6888]], "relaxed_in": "PBE+D3", "starting_structure": "a measured one from the Crystallography Open Database", "before_relaxation": {"space_group": "Pnma", "cell": {"a": 5.547, "b": 7.565, "c": 5.213}, "sites": [["Lu", "4c", 0.0715, 0.25, 0.48], ["Fe", "4a", 0, 0, 0], ["O", "4c", 0.4539, 0.25, 0.6199], ["O", "8d", 0.1929, 0.5621, 0.6893]]}}, "values": {"volume_Å3_per_atom": 10.93, "density_g_per_cm3": 8.47, "formation_energy_eV_per_atom": -2.436, "band_gap_eV": 0.55, "least_direct_gap_eV": 0.55, "magnetic_order": "antiferromagnetic", "net_spin_moment_μB_per_formula_unit": 0.0, "largest_atomic_spin_moment_μB": 3.5}, "measured": ["Measured at an unlisted temperature: a = 5.547 Å, b = 7.565 Å and c = 5.213 Å (Marezio et al., Acta Crystallographica B 26, 2008, 1970; COD 2107090). The relaxed volume is the same. In the measured cell, the relaxed fractional coordinates put every atom within 0.03 Å of its measured place."], "notes_on_the_results": {"notes": ["Relaxed LuFeO₃: space group Pnma, 20 atoms in the primitive cell, 10.93 Å³ per atom, 8.47 g/cm³", "Neighbours: Lu has 8 O at 2.18 to 2.69 Å [1 more O at 3.18 Å]. Fe has 6 O (2 at 1.99, 2 at 2.01 and 2 at 2.04 Å) [FeO₆ octahedron]. O1 has 2 Fe at 2.01 Å and 2 Lu at 2.18 and 2.25 Å. O2 has 2 Fe at 1.99 and 2.04 Å and 3 Lu (1 at 2.23, 1 at 2.43 and 1 at 2.69 Å). The shortest Lu–Fe distance is 3.03 Å, Lu–Lu 3.65 Å and Fe–Fe 3.78 Å.", "Formation energy: −2.436 eV per atom, from hcp Lu (space group P6_3/mmc), ferromagnetic bcc Fe (space group Im-3m) and O₂ molecules.", "Magnetism: antiferromagnetic, with no net moment. Spins are opposed in all of the Fe–Fe pairs at 3.78 Å and in all at 3.81 Å. The spins form alternating (110) layers, 2.2 Å apart. The pairs that O bridges at over 140° are Fe–O–Fe at 3.81 Å (142°), all opposed. The moments within atomic spheres, whose radii are about 0.4 of each atom's shortest bond and so grow with it, are Fe ±3.50 μB.", "This is the lowest state found from 30 collinear starts. On one structure close to the final one, rougher runs with fewer k-points give the states these energies in meV per Fe, by the share of Fe–Fe pairs that are opposed: this order (all at 3.78 Å and all at 3.81 Å), −236; none at 3.78 Å and all at 3.81 Å, −147; half at 3.78 Å and half at 3.81 Å, −82; none at 3.78 Å and half at 3.81 Å, −63; parallel, 0. With each relaxed and with the full k-points, this state lies 172 meV per Fe below parallel spins. The list leaves out further states, from −47 up. In the list, the states at −147, −82, −63 and 0 are metals.", "Band gap (PBE+D3): 0.55 eV, direct, at the zone-boundary point k = (0, 0.5, 0.5). Here k is in the reciprocal axes of the conventional cell."]}, "run_times": {"this_calculation": ["PBE+D3 single point, 22 runs (20 atoms): from 12 s (54 k-points, spin-polarised) to 43 s (96 k-points, spin-polarised, light settings) on 4 vCPUs, summing to 7.5 min.", "PBE+D3 single point, 19 runs (spin-polarised): from 10 s to 43 s (both of those: 40 atoms, 48 k-points, light settings) on 16 vCPUs (AMD EPYC), summing to 6.1 min.", "PBE+D3 relaxation, 6 runs (spin-polarised): from 15 s (20 atoms, 96 k-points, 6 steps) to 2.8 min (20 atoms, 200 k-points, 12 steps) on 16 vCPUs, summing to 6.5 min.", "PBE+D3 single point with band energies, 2 runs (20 atoms, 200 k-points, spin-polarised): 15 s (bands at 50 k-points) and 26 s (bands at 181 k-points) on 16 vCPUs (AMD EPYC).", "s-dftd3, D3 dispersion energies at several volumes (20 atoms): 1 s on 4 vCPUs (AMD EPYC).", "Together these used 4.0 vCPU-hours."]}}